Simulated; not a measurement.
{"formula": "BiAuO3", "space_group": "Pnma", "property": "band gap under pressure", "method": {"name": "r²SCAN+rVV10, from cells of slightly less and more volume with the shape and atoms relaxed, at 0 K", "program": "dft", "known_error": "In our tests of r²SCAN on nine mostly stiff crystals without moments, the gap's dE/d ln V was on average 1.0 eV from the measured one and its dE/dP 7 meV per GPa, though a soft crystal's error per GPa can be many times that."}, "notes": ["Its molecules, chains or layers are only weakly bound to one another, so the modulus, and any slope per GPa, is rough.", "The slopes leave out spin–orbit coupling, which can change them.", "The remaining notes are on the crystal's structure and ground state.", "In our tests on compounds of Rh, Ir, Pd, Pt or Au with oxygen or a halogen, the gap in r²SCAN+rVV10 was typically 30 to 50% narrower than HSE06's, which may itself be too wide."], "caution": "Some of these results are doubtful; see the notes after them.", "values": {"gap_slope_with_pressure_meV_per_GPa": null, "gap_slope_with_log_volume_eV": null, "least_direct_gap_slope_with_log_volume_eV": -0.6, "hydrostatic_bulk_modulus_GPa": 63.5}, "structure": {"cell": {"a": 7.458, "b": 6.935, "c": 5.59}, "sites": [["Bi", "4c", 0.0915, 0.25, 0.4824], ["Au", "4a", 0, 0, 0], ["O", "4c", 0.4291, 0.25, 0.657], ["O", "8d", 0.1212, 0.5467, 0.6875]], "relaxed_in": "r²SCAN+rVV10", "starting_structure": "a calculated one from the Alexandria database"}, "ground_state": {"method": "r²SCAN+rVV10", "program": "dft", "energy_above_hull_meV_per_atom": 40, "band_gap_eV": 1.13, "band_gap_with_spin_orbit_eV": 1.17, "magnetic_order": "none"}, "notes_on_the_results": {"notes": ["With 2% less and more volume (steps of 0.02 in ln V), and the shape and atoms relaxed, the pressure changes by +1.40 and −1.14 GPa, which is a bulk modulus of 63.5 GPa. Each 1% of volume changes a by 0.59%, b by 0.10% and c by 0.31%.", "The r²SCAN+rVV10 gap changes by −55 meV when squeezed and by −10 meV when stretched. Those make no single slope, as the top of the valence bands moves to another k-point when stretched. The squeezed side alone gives a dE/d ln V of 2.77 eV and the stretched side −0.50, and neither counts as a result.", "The least direct gap changes by +12 meV when squeezed and by −12 meV when stretched, so its dE/d ln V is −0.60 eV and its dE/dP is 9.5 meV per GPa.", "A slope of under 1 eV in the volume is within the method's error, so even its sign is unsure.", "The remaining notes are on the crystal's structure and ground state.", "Another structure of this formula, one built by analogy with a form of LaAuO₃, in space group Pbcm, lies 34 meV per atom below the crystal."]}, "run_times": {"this_property": ["r²SCAN+rVV10 relaxation in a fixed cell, 6 runs (20 atoms, 144 k-points): from 14 s (1 step) to 34 s (5 steps) on 16 vCPUs (Intel Xeon), summing to 2.5 min.", "r²SCAN+rVV10 single point with band energies, 3 runs (20 atoms, 36 k-points): from 7 s (bands at 48 k-points) to 12 s (bands at 47 k-points) on 16 vCPUs, summing to 28 s.", "Together these used 47 vCPU-minutes."]}}